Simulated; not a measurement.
{"formula": "Gd3Ga2", "space_group": "I4/mcm", "property": "relaxed structure and formation energy", "method": {"name": "r²SCAN", "program": "dft", "known_error": "On alloys and other crystals with few anions or none in our tests, it missed measured formation enthalpies by 0.05 eV per atom and volumes by 1.5% on average. Its competing phases and elements may have used any of our builds. Put on one zero, their energies agreed within 0.13 meV per atom in nine of ten, but about one magnetic run in fifty ended in another state."}, "notes": ["A learned potential took the relaxation's first steps, and DFT finished it. No distortion of lower symmetry was looked for, except any that an order of spins or orbitals brings, so the crystal may be unstable against one.", "The hull is built from a list of measured and predicted phases of these elements, in the same method. Most of those were relaxed by a learned potential and then loosely by DFT, which in a few left the potential's cell as it was.", "The states at the Fermi level are averaged over about 0.1 eV.", "A label such as Gd1 counts that element's sites, in the structure's order.", "The formation energy is relative to ferromagnetic hcp Gd and α-Ga.", "A real form can lie above another if it is made at high pressure or temperature. DFT can also misrank two forms, as r²SCAN puts rutile above anatase, and hcp Co above bcc.", "r²SCAN can choose the wrong magnetic order in a metal."], "values": {"formation_energy_eV_per_atom": -0.572, "energy_above_hull_meV_per_atom": 14, "cohesive_energy_eV_per_atom": 4.12, "band_gap_eV": 0.0, "states_at_fermi_level_per_eV_per_atom": 0.47, "unenhanced_sommerfeld_coefficient_mJ_per_K2_per_mol_of_atoms": 1.1, "density_g_per_cm3": 7.84, "volume_Å3_per_atom": 25.9, "magnetic_order": "antiferromagnetic", "kind_of_order_is_decided_in_this_method": true, "net_moment_μB_per_formula_unit": 0.0, "dimensions_of_bonding": 3, "is_polar": false, "nearest_neighbours_Å": {"Ga–Ga": 2.78, "Gd–Ga": 2.95}, "neighbours": {"Gd1": "6 Ga (2 at 2.95, 2 at 3.07 and 2 at 3.71 Å) and 7 Gd (1 at 3.02, 2 at 3.55 and 4 at 3.60 Å)", "Gd2": "5 Ga (2 at 3.05, 2 at 3.34 and 1 at 3.65 Å) and 10 Gd (2 at 3.55 and 8 at 3.75 Å)", "Gd3": "6 Ga at 3.00 to 3.38 Å and 7 Gd at 3.54 to 3.83 Å", "Ga1": "8 Gd at 3.05 Å [square antiprism]", "Ga2": "8 Gd at 3.22 Å [cube]", "Ga3": "9 Gd at 2.95 to 3.65 Å", "Ga4": "1 Ga at 2.78 Å and 9 Gd at 3.05 to 3.71 Å"}, "lowest_mixture_of_other_formulas": [{"formula": "Gd5Ga3", "space_group": "P4/ncc", "share_of_atoms": 0.8, "formation_energy_eV_per_atom": -0.549}, {"formula": "GdGa", "space_group": "Cmcm", "share_of_atoms": 0.2, "formation_energy_eV_per_atom": -0.704, "structure_is_from": "the Materials Project"}], "energy_above_that_mixture_meV_per_atom": 8}, "measured": ["Measured at an unlisted temperature: a = 11.666 Å and c = 15.061 Å (Yatsenko et al., Journal of the Less-Common Metals 115, 17, 1986; COD 1523120). The relaxed volume is 1.1% larger. Only the cell is compared, since that entry's coordinates are uncertain.", "Measured: volume 25.62 Å³/atom (diffraction)."], "structure": {"cell": {"a": 11.737, "c": 15.039}, "sites": [["Gd", "8g", 0, 0.5, 0.1494], ["Gd", "8h", 0.1652, 0.6652, 0], ["Gd", "32m", 0.0686, 0.202, 0.1346], ["Ga", "4a", 0, 0, 0.25], ["Ga", "4c", 0, 0, 0], ["Ga", "8h", 0.3852, 0.8852, 0], ["Ga", "16l", 0.1784, 0.6784, 0.2021]], "relaxed_in": "r²SCAN", "before_relaxation": {"source": "a calculated one from the Open Quantum Materials Database", "space_group": "I4/mcm", "cell": {"a": 11.719, "c": 15.04}, "sites": [["Gd", "8g", 0, 0.5, 0.1479], ["Gd", "8h", 0.168, 0.668, 0], ["Gd", "32m", 0.0674, 0.2015, 0.1346], ["Ga", "4a", 0, 0, 0.25], ["Ga", "4c", 0, 0, 0], ["Ga", "8h", 0.3837, 0.8837, 0], ["Ga", "16l", 0.1781, 0.6781, 0.2022]]}}, "notes_on_the_results": {"notes": ["The crystal lies 14 meV per atom above another structure of this formula, one built by analogy with a form of Ce₃Ga₂, in space group P4_2/mnm. That structure has a formation energy of −0.586 eV per atom and 25.4 Å³ per atom, and is listed with 20 atoms in its primitive cell. On its own mesh of k-points, that structure's gap is zero in r²SCAN.", "The relaxed crystal is itself among the listed phases, and the Materials Project or the COD lists a sample in its space group."]}, "run_times": {"relaxation_and_ground_state": ["The learned potential PET-OMat, first guess at the structure, which DFT may not use (40 atoms): 20 s on 4 vCPUs (Intel Xeon).", "r²SCAN single point (40 atoms, 2×2×2 k-mesh, spin-polarised): 56 s on 4 vCPUs (Intel Xeon).", "r²SCAN single point, 87 runs (spin-polarised): from 31 s to 6.1 min (both of those: 40 atoms, 45 k-points, light settings) on 16 vCPUs, summing to 3.5 h.", "r²SCAN relaxation, 3 runs (spin-polarised, 5 steps): from 1.8 min to 4.6 min (both of those: 40 atoms, 75 k-points) on 16 vCPUs (Intel Xeon), summing to 9.3 min.", "r²SCAN single point with band energies (80 atoms, 54 k-points, bands at 29 k-points, spin-polarised): 8.9 min on 16 vCPUs (Intel Xeon).", "Together these used 60 vCPU-hours."]}}